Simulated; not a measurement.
{"formula": "Ba2Fe2As4O11", "space_group": "I4/mcm", "property": "orbital make-up of the electronic states", "method": {"name": "r²SCAN+U (U = 2.5 eV on Fe), with Löwdin's projections of the states", "program": "our DFT code", "known_error": "In our tests on eleven compounds of Cr to Ni, VASP's U, which acts on other orbitals than our DFT code's, gave the d states 1 to 9 points more of the valence edge, in one made the lowest empty state another band's, and moved the d states' centre up by up to 0.4 eV and the anion's p down by up to 0.6 in the five where those were compared, while another choice of orbitals often changes a share by 10 to 60% of itself."}, "notes": ["Our DFT code projects the states on free atoms' orbitals, made orthogonal by Löwdin's method, and our own script averages over energy, so counts and shares are approximate.", "A shell's centre is the mean energy of the middle 80% of its filled states, over all its element's atoms, and its marks are the means around their 10% and 90% points. Its count includes its share of the bonds, so a formally empty shell has one too.", "What a shell has below the lowest energy that is counted, as in the 2s bands of N, O and F, is left out, so its count can be short.", "Energies are from the valence-band top, and states are counted down to −12 eV, or −17 for Ba 5p and As 4s. A shell may have gaps between its marks, so its centre is a mean and needn't be a level. Weight in a distant band can pull a mark far out, and the centre too.", "The U lowers the filled states of the shell that it acts on and raises the empty ones, so these figures depend on its size.", "The shares of the highest filled and the lowest empty state are means over any states that are degenerate with them. Those within 0.3 eV can differ, since a flatter band nearby can outweigh that state.", "The rest of the states lies in shells that aren't named, such as most elements' outer s, or in no orbital, as between the atoms. Most metals' empty p shells aren't projected on, so their neighbours' counts and shares take in part of that weight.", "The empty d shell of Ba is projected on for the shares, and not for the counts.", "The d shell of Ba is wide enough to take in part of the neighbours' states, so its weight in the filled states can be too high.", "These states are calculated without spin–orbit coupling, which would split Ba 5p.", "The remaining notes are on the crystal's structure and ground state.", "In our tests on oxides, the gap in r²SCAN with a U missed measured ones by 0.5 eV on average, and was about as often too wide as too narrow.", "r²SCAN+U can choose the wrong magnetic order, or give one to a crystal that really has none."], "structure": {"cell": {"a": 8.694, "c": 16.225}, "sites": [["Ba", "8h", 0.1726, 0.6726, 0], ["Fe", "8f", 0, 0, 0.1396], ["As", "16l", 0.1363, 0.6363, 0.3353], ["O", "4a", 0, 0, 0.25], ["O", "8g", 0, 0.5, 0.1168], ["O", "32m", 0.0763, 0.2089, 0.103]], "relaxed_in": "r²SCAN+U (U = 2.5 eV on Fe)", "starting_structure": "a calculated one from the Open Quantum Materials Database"}, "values": {"filled_shells": {"Ba 5p": {"electrons_per_atom": 5.9, "centre_eV": -10.7, "lower_mark_eV": -10.9, "upper_mark_eV": -9.4}, "Fe 3d": {"electrons_per_atom": 5.7, "centre_eV": -5.36, "lower_mark_eV": -6.7, "upper_mark_eV": -1.5}, "As 4s": {"electrons_per_atom": 1.3, "centre_eV": -6.91, "lower_mark_eV": -10.1, "upper_mark_eV": -0.5}, "As 4p": {"electrons_per_atom": 1.8, "centre_eV": -3.73, "lower_mark_eV": -6.0, "upper_mark_eV": -0.6}, "O 2p": {"electrons_per_atom": 5.1, "centre_eV": -2.85, "lower_mark_eV": -6.6, "upper_mark_eV": -0.8}}, "shares_within_0.3_eV_of_the_valence_band_top_percent": {"O 2p": 54, "As 4s": 19, "As 4p": 18, "Ba 5d": 2, "Fe 3d": 2, "the rest": 4}, "shares_within_0.3_eV_of_the_conduction_band_bottom_percent": {"Fe 3d": 85, "O 2p": 10, "As 4p": 2, "the rest": 2}, "shares_of_the_highest_filled_state_percent": {"O 2p": 53, "As 4s": 25, "As 4p": 14, "Fe 3d": 4, "the rest": 4}, "shares_of_the_lowest_empty_state_percent": {"Fe 3d": 91, "O 2p": 4, "As 4p": 2, "Ba 5d": 1, "the rest": 1}}, "ground_state": {"method": "r²SCAN+U", "program": "our DFT code", "energy_above_hull_meV_per_atom": 0, "magnetic_order": "antiferromagnetic"}, "notes_on_the_results": {"notes": ["The highest energy at which Ba 5p holds most of the states is −10.56 eV, and the next band begins 0.50 eV above that."]}, "run_times": {"this_property": ["Our DFT code, r²SCAN+U single point with density of states, 2 runs (76 atoms, 3×3×3 k-mesh, 196-point k-mesh for the density of states, spin-polarised): 3.2 min each on 32 vCPUs (AMD EPYC).", "Of these, the runs added for the analysis of the shells (methods run: r²SCAN+U) used 1.7 vCPU-hours.", "Of these, the runs added for the analysis of the band edges (methods run: r²SCAN+U) used 1.7 vCPU-hours.", "A calculation may also rest on runs that weren't added for it."]}}